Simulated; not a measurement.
{"material": "amorphous Hf₀.₇Ta₀.₃O₂.₁₅ on monolayer MoSe₂", "family": "amorphous insulators on monolayer channels", "design": {"channel": "MoSe2", "host": "Hf", "guest": "Ta", "share": 0.3, "nitrogen": 0}, "what": "one cell of amorphous Hf₀.₇Ta₀.₃O₂.₁₅", "formula": "Hf23Ta10O71", "method": "Quenched from the melt with the learned potential PET-MAD, which also gave the vibrations, and relaxed with its cell in r²SCAN (our DFT code). The gap with vibrations is from one snapshot, so its difference from the gap at rest is noisy. A gap is at Γ. It passes over one filled level for every 20 anions, and up to as many empty ones that are spread over fewer than ten atoms. The optical permittivity is from r²SCAN in VASP.", "check_against_measurements": {"summary": "This method failed its check, against 20 barriers for holes by photoemission on MoS₂ and WS₂ of one or more layers. A change of insulator was 1.31 eV off (root mean square), where 0.5 was allowed and predicting no change gives 1.28. The values were 1.0 eV off, and the worst, one each of TiO₂ and ZnO, 2.5 eV. Three changes of channel on silica were 0.95 eV off, against 0.57. Six conduction edges by internal photoemission were from 0.4 eV too low to 1.4 eV too high. These figures are from before hydrogen was tethered to the anions in the melt. The channel's gap, which the barrier for electrons subtracts, is unchecked, as are the density, the permittivity and the bonds.", "properties": {}}, "caveats": ["By our own rule, a cell is partly crystallised if its cations' strongest Bragg peak is over half a perfect crystal's. Glassy ones have 0.15 to 0.4 of it, and some lie between.", "The hybrid's gaps of these glasses can miss those of real films by about 2 eV either way. Silica's is 9.9 eV against a measured 8.9 (Afanas'ev and Stesmans, 2000)."], "quench_ps": 14.4, "partly_crystallised": false, "density_g_cm3": 8.052, "optical_permittivity_zz": 4.015, "gap_ev": {"r2scan": 4.362, "hse06": 5.469, "dielectric_dependent_pbe0": 6.229, "dielectric_dependent_pbe0_with_vibrations": 5.957}, "cations": {"Hf": {"anions_around": 6.217, "median_bond_angstrom": 2.109}, "Ta": {"anions_around": 5.6, "median_bond_angstrom": 1.969}}, "largest_force_left_ev_angstrom": 0.032, "structure_from_learned_potential": {"lattice_angstrom": [[11.323, 0.0, 0.0], [0.0, 11.323, 0.0], [0.0, 0.0, 11.323]], "sites_fractional": [["Hf", 0.2435, 0.3961, 0.0108], ["Hf", 0.0149, 0.1845, 0.6233], ["O", 0.605, 0.6917, 0.4043], ["O", 0.473, 0.633, 0.0137], ["O", 0.8414, 0.2993, 0.8849], ["O", 0.2246, 0.6431, 0.6085], ["O", 0.8428, 0.3976, 0.1069], ["Ta", 0.9287, 0.8956, 0.0993], ["O", 0.3379, 0.4646, 0.1639], ["O", 0.8789, 0.2825, 0.5714], ["Hf", 0.5236, 0.551, 0.1656], ["O", 0.5503, 0.3852, 0.0886], ["O", 0.3843, 0.6916, 0.4685], ["Ta", 0.9928, 0.9367, 0.7661], ["Hf", 0.2398, 0.8036, 0.5002], ["Hf", 0.8384, 0.1165, 0.9354], ["O", 0.9408, 0.1027, 0.777], ["O", 0.086, 0.8034, 0.074], ["O", 0.0109, 0.5384, 0.5177], ["O", 0.6949, 0.5182, 0.6131], ["O", 0.6958, 0.5772, 0.1884], ["Hf", 0.1752, 0.5461, 0.2276], ["Hf", 0.0946, 0.6863, 0.9398], ["O", 0.3138, 0.8905, 0.1006], ["Ta", 0.3234, 0.5328, 0.5212], ["O", 0.6908, 0.1429, 0.2911], ["O", 0.7368, 0.5391, 0.9561], ["Ta", 0.9715, 0.927, 0.4931], ["O", 0.8121, 0.5795, 0.4236], ["O", 0.3172, 0.2605, 0.3437], ["O", 0.5109, 0.9957, 0.027], ["O", 0.515, 0.4471, 0.3137], ["O", 0.9175, 0.2597, 0.3064], ["O", 0.0582, 0.7627, 0.5326], ["Hf", 0.0525, 0.6287, 0.6711], ["O", 0.1439, 0.7126, 0.3089], ["Hf", 0.6265, 0.5207, 0.439], ["Ta", 0.3139, 0.9082, 0.8068], ["O", 0.6537, 0.1259, 0.5406], ["O", 0.8982, 0.826, 0.3813], ["O", 0.2969, 0.8861, 0.6419], ["O", 0.2466, 0.7399, 0.8508], ["Ta", 0.8415, 0.5795, 0.1033], ["Hf", 0.778, 0.2005, 0.4257], ["O", 0.4977, 0.9761, 0.7304], ["O", 0.6926, 0.7453, 0.7652], ["O", 0.5641, 0.9002, 0.234], ["Hf", 0.1836, 0.8812, 0.2284], ["O", 0.7263, 0.3711, 0.436], ["O", 0.3248, 0.0485, 0.8956], ["O", 0.4846, 0.4718, 0.5454], ["O", 0.9421, 0.9474, 0.9379], ["O", 0.0741, 0.0061, 0.6279], ["Hf", 0.9831, 0.4095, 0.8461], ["O", 0.4424, 0.8141, 0.8817], ["Hf", 0.6209, 0.882, 0.845], ["Ta", 0.5092, 0.0707, 0.5915], ["O", 0.1281, 0.1942, 0.4834], ["O", 0.6431, 0.8097, 0.0022], ["O", 0.9595, 0.5714, 0.9775], ["Hf", 0.4882, 0.8166, 0.0785], ["O", 0.3517, 0.4398, 0.8744], ["O", 0.3292, 0.8676, 0.3513], ["Hf", 0.6882, 0.3583, 0.9755], ["O", 0.0826, 0.3449, 0.9741], ["O", 0.1375, 0.9465, 0.4171], ["O", 0.5002, 0.585, 0.7545], ["O", 0.2397, 0.4974, 0.3862], ["O", 0.958, 0.1656, 0.0718], ["Hf", 0.3794, 0.6218, 0.8717], ["Ta", 0.2443, 0.1231, 0.3946], ["Hf", 0.9622, 0.6624, 0.3869], ["O", 0.0189, 0.9588, 0.2179], ["O", 0.5287, 0.9231, 0.4878], ["O", 0.2016, 0.5795, 0.0437], ["O", 0.2367, 0.0623, 0.2301], ["O", 0.9771, 0.5701, 0.228], ["O", 0.0038, 0.755, 0.7916], ["O", 0.1473, 0.9335, 0.8273], ["O", 0.364, 0.0824, 0.4984], ["O", 0.8568, 0.7467, 0.1205], ["O", 0.4758, 0.1437, 0.1893], ["Hf", 0.635, 0.0588, 0.1531], ["Hf", 0.4276, 0.3103, 0.2172], ["Hf", 0.8532, 0.4555, 0.5539], ["Ta", 0.9704, 0.3001, 0.1608], ["O", 0.0593, 0.3174, 0.7231], ["O", 0.1147, 0.5444, 0.8123], ["O", 0.8906, 0.8864, 0.6361], ["O", 0.7947, 0.9945, 0.1009], ["O", 0.1193, 0.3811, 0.1898], ["O", 0.7288, 0.0143, 0.8467], ["Hf", 0.6833, 0.5761, 0.7798], ["Hf", 0.3531, 0.0687, 0.0716], ["O", 0.4524, 0.7056, 0.2223], ["O", 0.6903, 0.1859, 0.0246], ["Hf", 0.456, 0.3872, 0.7141], ["O", 0.6075, 0.3933, 0.8223], ["Ta", 0.4975, 0.8125, 0.3697], ["O", 0.9059, 0.077, 0.4766], ["O", 0.4695, 0.2212, 0.6681], ["O", 0.892, 0.5249, 0.7228], ["O", 0.2952, 0.4228, 0.6411], ["O", 0.3191, 0.2507, 0.0718]]}, "structure_after_r2scan": {"lattice_angstrom": [[11.507, -0.25, 0.14], [-0.25, 11.278, -0.078], [0.14, -0.078, 11.212]], "sites_fractional": [["Hf", 0.2407, 0.385, 0.0163], ["Hf", 0.0141, 0.187, 0.6194], ["O", 0.6009, 0.6906, 0.4031], ["O", 0.4731, 0.6287, 0.0119], ["O", 0.8414, 0.2992, 0.8776], ["O", 0.2184, 0.6417, 0.6026], ["O", 0.8317, 0.3982, 0.1019], ["Ta", 0.9319, 0.9034, 0.0993], ["O", 0.3451, 0.4625, 0.1606], ["O", 0.8819, 0.2834, 0.5707], ["Hf", 0.531, 0.5512, 0.1626], ["O", 0.5544, 0.3852, 0.0851], ["O", 0.3853, 0.6961, 0.4758], ["Ta", 0.0017, 0.9389, 0.7665], ["Hf", 0.2381, 0.803, 0.4991], ["Hf", 0.8433, 0.12, 0.9352], ["O", 0.9472, 0.1039, 0.776], ["O", 0.0872, 0.8063, 0.0742], ["O", 0.006, 0.5373, 0.509], ["O", 0.6954, 0.5244, 0.6212], ["O", 0.6975, 0.5832, 0.1917], ["Hf", 0.202, 0.5487, 0.2283], ["Hf", 0.0937, 0.6851, 0.9406], ["O", 0.3161, 0.8863, 0.101], ["Ta", 0.3257, 0.5339, 0.5258], ["O", 0.6945, 0.1347, 0.296], ["O", 0.7325, 0.5396, 0.9517], ["Ta", 0.9725, 0.926, 0.4924], ["O", 0.8083, 0.5789, 0.427], ["O", 0.3243, 0.2608, 0.3466], ["O", 0.5154, 0.9923, 0.023], ["O", 0.5187, 0.4475, 0.312], ["O", 0.9101, 0.2793, 0.3104], ["O", 0.0577, 0.7635, 0.5317], ["Hf", 0.0489, 0.6296, 0.6675], ["O", 0.1443, 0.7061, 0.3036], ["Hf", 0.6284, 0.5206, 0.4417], ["Ta", 0.3186, 0.9056, 0.8065], ["O", 0.65, 0.1274, 0.5496], ["O", 0.9046, 0.8211, 0.3771], ["O", 0.3008, 0.8872, 0.6395], ["O", 0.2449, 0.7433, 0.8511], ["Ta", 0.8378, 0.5817, 0.0983], ["Hf", 0.7767, 0.1983, 0.4319], ["O", 0.4945, 0.9765, 0.7365], ["O", 0.679, 0.7498, 0.7648], ["O", 0.5586, 0.8994, 0.234], ["Hf", 0.1821, 0.8808, 0.2272], ["O", 0.7179, 0.3656, 0.4471], ["O", 0.33, 0.0461, 0.8989], ["O", 0.4836, 0.4757, 0.5484], ["O", 0.9536, 0.9602, 0.9408], ["O", 0.0761, 0.0095, 0.6226], ["Hf", 0.9878, 0.4101, 0.8425], ["O", 0.439, 0.8092, 0.8842], ["Hf", 0.6163, 0.8864, 0.85], ["Ta", 0.5044, 0.0693, 0.595], ["O", 0.1301, 0.1926, 0.479], ["O", 0.6384, 0.8098, 0.0049], ["O", 0.961, 0.5646, 0.9734], ["Hf", 0.4835, 0.8125, 0.0805], ["O", 0.3447, 0.4298, 0.8771], ["O", 0.3292, 0.8618, 0.349], ["Hf", 0.6876, 0.3543, 0.9672], ["O", 0.0791, 0.3465, 0.9748], ["O", 0.1407, 0.9442, 0.4147], ["O", 0.4847, 0.5809, 0.76], ["O", 0.2502, 0.495, 0.3865], ["O", 0.9499, 0.1789, 0.0808], ["Hf", 0.3641, 0.6179, 0.8828], ["Ta", 0.2487, 0.121, 0.3968], ["Hf", 0.9609, 0.6568, 0.3814], ["O", 0.025, 0.9648, 0.2179], ["O", 0.525, 0.9234, 0.4901], ["O", 0.2153, 0.5807, 0.033], ["O", 0.2458, 0.0594, 0.2306], ["O", 0.9561, 0.5676, 0.222], ["O", 0.0083, 0.757, 0.7957], ["O", 0.1542, 0.9385, 0.8191], ["O", 0.3655, 0.0823, 0.4978], ["O", 0.8592, 0.75, 0.1037], ["O", 0.4851, 0.1464, 0.1859], ["Hf", 0.6389, 0.0561, 0.1526], ["Hf", 0.4323, 0.3089, 0.2152], ["Hf", 0.8483, 0.4549, 0.5557], ["Ta", 0.9624, 0.3192, 0.162], ["O", 0.0663, 0.3177, 0.7197], ["O", 0.1171, 0.5492, 0.8064], ["O", 0.896, 0.8832, 0.639], ["O", 0.7979, 0.9936, 0.1046], ["O", 0.1195, 0.3964, 0.1885], ["O", 0.7349, 0.0134, 0.8496], ["Hf", 0.6605, 0.5806, 0.7853], ["Hf", 0.3619, 0.0653, 0.0725], ["O", 0.447, 0.697, 0.2242], ["O", 0.6939, 0.1842, 0.0246], ["Hf", 0.446, 0.3851, 0.7176], ["O", 0.5982, 0.3907, 0.8207], ["Ta", 0.4951, 0.8083, 0.3727], ["O", 0.9024, 0.0721, 0.4758], ["O", 0.4594, 0.2182, 0.6708], ["O", 0.9033, 0.519, 0.7194], ["O", 0.2916, 0.4232, 0.6441], ["O", 0.3197, 0.2448, 0.0752]]}, "run_times": ["r²SCAN and HSE06 on the channel in our DFT code, 2 runs (3 to 12 atoms): 10 to 58 s each on 16 vCPUs (AMD EPYC).", "melt, quench and vibrations of the glass with PET-MAD, 6 runs (104 atoms): 1,465 to 3,469 s each on 4 vCPUs (AMD EPYC, Intel Xeon).", "r²SCAN relaxation of the glass in our DFT code, 6 runs (104 atoms): 164 to 480 s each on 16 vCPUs (AMD EPYC).", "levels of the glass in our DFT code, once with HSE06 and twice with dielectric-dependent PBE0, 6 runs (104 atoms): 425 to 805 s each on 16 vCPUs (AMD EPYC, Intel Xeon).", "melt and quench of the film with PET-MAD, 16 runs (138 atoms): 1,386 to 2,705 s each on 4 vCPUs (AMD EPYC, Intel Xeon).", "relaxation of the sheet on the film with PET-MAD and D3, 16 runs (174 atoms): 531 to 1,903 s each on 4 vCPUs (AMD EPYC).", "r²SCAN+rVV10 relaxation of the stack in our DFT code, 16 runs (174 atoms): 108 to 209 s each on 16 vCPUs (AMD EPYC, Intel Xeon)."]}